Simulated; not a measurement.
{"formula": "Tl2ZnCl4", "space_group": "P2_1/m", "property": "orbital make-up of the electronic states", "method": {"name": "r²SCAN+rVV10, with Löwdin's projections of the states", "program": "our DFT code", "known_error": "In our tests on 61 crystals, our DFT code and VASP agreed within 0.05 eV on a centre and 1 point on a share nine times in ten, but another choice of orbitals often changes a share by 10 to 60% of itself, and typically moves a centre by 0.1 eV, or by 0.3 for an early metal's d and 0.7 for a metal's p."}, "notes": ["Our DFT code projects the states on free atoms' orbitals, made orthogonal by Löwdin's method, and our own script averages over energy, so counts and shares are approximate.", "A shell's centre is the mean energy of the middle 80% of its filled states, over all its element's atoms, and its marks are the means around their 10% and 90% points. Its count includes its share of the bonds, so a formally empty shell has one too.", "In our tests against measurement (in arXiv:1505.05245 and arXiv:2007.11150), r²SCAN put the d states of Zn and Cd 1.6 to 3.2 eV too high.", "Energies are from the valence-band top, and states are counted down to −17 eV. A shell may have gaps between its marks, so its centre is a mean and needn't be a level. Weight in a distant band can pull a mark far out, and the centre too.", "The shares of the highest filled and the lowest empty state are means over any states that are degenerate with them. Those within 0.3 eV can differ, since a flatter band nearby can outweigh that state.", "The rest of the states lies in shells that aren't named, such as most elements' outer s, or in no orbital, as between the atoms. Most metals' empty p shells aren't projected on, so their neighbours' counts and shares take in part of that weight.", "These states are calculated without spin–orbit coupling, which would split Tl 6p.", "The remaining notes are on the crystal's structure and ground state.", "Without spin–orbit coupling, the gap in r²SCAN+rVV10 of a halide of Tl or Pb is typically about 10% too narrow.", "With spin–orbit coupling a gap in r²SCAN+rVV10 is usually too narrow, so it needn't be nearer the real one than the gap without."], "values": {"filled_shells": {"Tl 6s": {"electrons_per_atom": 2.0, "centre_eV": -2.89, "lower_mark_eV": -4.6, "upper_mark_eV": -0.4}, "Tl 6p": {"electrons_per_atom": 0.7, "centre_eV": null, "lower_mark_eV": null, "upper_mark_eV": -1.2}, "Zn 3d": {"electrons_per_atom": 10.0, "centre_eV": -5.36, "lower_mark_eV": -5.5, "upper_mark_eV": -3.9}, "Cl 3p": {"electrons_per_atom": 5.5, "centre_eV": -1.8, "lower_mark_eV": -4.2, "upper_mark_eV": -0.6}}, "shares_within_0.3_eV_of_the_valence_band_top_percent": {"Cl 3p": 66, "Tl 6s": 30, "Zn 3d": 2, "Tl 6p": 1, "the rest": 1}, "shares_within_0.3_eV_of_the_conduction_band_bottom_percent": {"Tl 6p": 82, "Cl 3p": 6, "Tl 6s": 1, "the rest": 11}, "shares_of_the_highest_filled_state_percent": {"Cl 3p": 65, "Tl 6s": 32, "Tl 6p": 1, "Zn 3d": 1, "the rest": 1}, "shares_of_the_lowest_empty_state_percent": {"Tl 6p": 84, "Cl 3p": 4, "the rest": 11}}, "structure": {"cell": {"a": 6.57, "b": 6.9, "c": 9.131, "beta": 110.53}, "sites": [["Tl", "2e", 0.1862, 0.25, 0.4103], ["Tl", "2e", 0.3125, 0.25, 0.972], ["Zn", "2e", 0.6948, 0.25, 0.7762], ["Cl", "2e", 0.864, 0.25, 0.0409], ["Cl", "2e", 0.9316, 0.25, 0.6498], ["Cl", "4f", 0.4695, 0.5075, 0.7084]], "relaxed_in": "r²SCAN+rVV10", "starting_structure": "a calculated one from the Open Quantum Materials Database"}, "ground_state": {"method": "r²SCAN+rVV10", "program": "our DFT code", "energy_above_hull_meV_per_atom": 0, "magnetic_order": "none"}, "notes_on_the_results": {"notes": ["Part of Tl 6p lies far down, among the s bands, which pull its lower mark down to −14.3 eV, and can pull its centre too, which comes out at −4.79 eV, so neither is given as a value.", "The remaining notes are on the crystal's structure and ground state.", "The crystal's relaxation began in space group P2_1 with 14 atoms in the primitive cell, and ended within 0.03 Å of the higher symmetry of space group P2_1/m."]}, "run_times": {"this_property": ["Our DFT code, r²SCAN+rVV10 single point with density of states (14 atoms, 48 k-points, 504-point k-mesh for the density of states): 93 s on 16 vCPUs (Intel Xeon)."]}}